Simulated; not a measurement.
{"formula": "K3NaSi4", "space_group": "P2_1/c", "property": "infrared spectrum", "method": {"name": "r²SCAN, from the harmonic vibrations at Γ and the Born charges", "program": "dft", "known_error": "In our tests of r²SCAN on 200 measured infrared and Raman lines of 41 crystals, half of the frequencies were within 1.6% and nine in ten within 7%, soft ones worst, but no intensity was compared with a measurement."}, "notes": ["By symmetry, the optical modes are 24Ag + 24Bg, seen in Raman spectra alone; and 23Au + 22Bu, seen in infrared spectra alone.", "Only a few kinds of bond are examined in naming a mode's motion, so it may also stretch others.", "The lines are at their harmonic, transverse frequencies. Stability away from Γ wasn't calculated. Intensities are areas, averaged over directions and for a mole of the formula as it's written. A relative one has the largest as 100, and is null where symmetry forbids the line. Brackets give the direction of the field that is absorbed. Only the main shares of the kinetic energy are given.", "The remaining notes are on the crystal's structure and ground state.", "The gap in r²SCAN is typically 20 to 30% too narrow, by our tests."], "structure": {"cell": {"a": 6.713, "b": 13.811, "c": 11.6, "beta": 114.02}, "sites": [["K", "4e", 0.1264, 0.1432, 0.0697], ["K", "4e", 0.2662, 0.5234, 0.2355], ["K", "4e", 0.2851, 0.1131, 0.4749], ["Na", "4e", 0.4327, 0.7162, 0.6284], ["Si", "4e", 0.0756, 0.1929, 0.7681], ["Si", "4e", 0.1529, 0.6289, 0.9366], ["Si", "4e", 0.2199, 0.5847, 0.7549], ["Si", "4e", 0.2895, 0.7499, 0.8384]], "relaxed_in": "r²SCAN", "starting_structure": "a calculated one from the Materials Cloud three-dimensional crystals database, as copied in the data set Massive Atomic Diversity"}, "values": {"infrared_active_lines": 45, "strongest_line_cm-1": 187, "its_intensity_km_per_mol": 197, "total_intensity_km_per_mol": 1030, "highest_polar_longitudinal_frequency_cm-1": 497, "lines": [{"frequency_cm-1": 41, "symmetry": "Ag", "relative_intensity": null, "raman_active": true, "kinetic_energy": "Si 55%, K 29%, Na 16%"}, {"frequency_cm-1": 44, "symmetry": "Bg", "relative_intensity": null, "raman_active": true, "kinetic_energy": "K 60%, Si 38%"}, {"frequency_cm-1": 45, "symmetry": "Au (∥ b)", "relative_intensity": 1, "raman_active": false, "kinetic_energy": "K 57%, Si 40%"}, {"frequency_cm-1": 50, "symmetry": "Ag", "relative_intensity": null, "raman_active": true, "kinetic_energy": "Si 49%, K 37%"}, {"frequency_cm-1": 59, "symmetry": "Au (∥ b)", "relative_intensity": 5, "raman_active": false, "kinetic_energy": "K 81%"}, {"frequency_cm-1": 60, "symmetry": "Ag", "relative_intensity": null, "raman_active": true, "kinetic_energy": "K 77%, Si 22%"}, {"frequency_cm-1": 60, "symmetry": "Bu (⊥ b)", "relative_intensity": 13, "raman_active": false, "kinetic_energy": "K 78%"}, {"frequency_cm-1": 63, "symmetry": "Bu (⊥ b)", "relative_intensity": 10, "raman_active": false, "kinetic_energy": "K 56%, Si 39%"}, {"frequency_cm-1": 65, "symmetry": "Bg", "relative_intensity": null, "raman_active": true, "kinetic_energy": "K 68%, Si 28%"}, {"frequency_cm-1": 69, "symmetry": "Au (∥ b)", "relative_intensity": 0, "raman_active": false, "kinetic_energy": "K 87%"}, {"frequency_cm-1": 70, "symmetry": "Ag", "relative_intensity": null, "raman_active": true, "kinetic_energy": "K 65%, Si 19%, Na 16%"}, {"frequency_cm-1": 71, "symmetry": "Bg", "relative_intensity": null, "raman_active": true, "kinetic_energy": "K 80%, Si 19%"}, {"frequency_cm-1": 76, "symmetry": "Ag", "relative_intensity": null, "raman_active": true, "kinetic_energy": "K 80%"}, {"frequency_cm-1": 76, "symmetry": "Ag", "relative_intensity": null, "raman_active": true, "kinetic_energy": "K 79%, Si 21%"}, {"frequency_cm-1": 78, "symmetry": "Bu (⊥ b)", "relative_intensity": 6, "raman_active": false, "kinetic_energy": "K 78%, Si 22%"}, {"frequency_cm-1": 78, "symmetry": "Au (∥ b)", "relative_intensity": 0, "raman_active": false, "kinetic_energy": "K 71%, Si 28%"}, {"frequency_cm-1": 78, "symmetry": "Bg", "relative_intensity": null, "raman_active": true, "kinetic_energy": "K 86%"}, {"frequency_cm-1": 80, "symmetry": "Bg", "relative_intensity": null, "raman_active": true, "kinetic_energy": "K 50%, Si 33%, Na 17%"}, {"frequency_cm-1": 80, "symmetry": "Ag", "relative_intensity": null, "raman_active": true, "kinetic_energy": "K 68%, Si 30%"}, {"frequency_cm-1": 84, "symmetry": "Bu (⊥ b)", "relative_intensity": 13, "raman_active": false, "kinetic_energy": "K 83%"}, {"frequency_cm-1": 86, "symmetry": "Bu (⊥ b)", "relative_intensity": 2, "raman_active": false, "kinetic_energy": "K 51%, Si 32%, Na 16%"}, {"frequency_cm-1": 87, "symmetry": "Bg", "relative_intensity": null, "raman_active": true, "kinetic_energy": "K 88%"}, {"frequency_cm-1": 87, "symmetry": "Au (∥ b)", "relative_intensity": 0, "raman_active": false, "kinetic_energy": "K 75%, Si 22%"}, {"frequency_cm-1": 95, "symmetry": "Ag", "relative_intensity": null, "raman_active": true, "kinetic_energy": "K 51%, Si 41%"}, {"frequency_cm-1": 95, "symmetry": "Bu (⊥ b)", "relative_intensity": 16, "raman_active": false, "kinetic_energy": "Si 44%, K 41%"}, {"frequency_cm-1": 99, "symmetry": "Au (∥ b)", "relative_intensity": 15, "raman_active": false, "kinetic_energy": "K 74%, Si 16%"}, {"frequency_cm-1": 99, "symmetry": "Bg", "relative_intensity": null, "raman_active": true, "kinetic_energy": "K 71%, Si 19%"}, {"frequency_cm-1": 101, "symmetry": "Au (∥ b)", "relative_intensity": 2, "raman_active": false, "kinetic_energy": "Si 50%, K 34%, Na 16%"}, {"frequency_cm-1": 102, "symmetry": "Bg", "relative_intensity": null, "raman_active": true, "kinetic_energy": "Si 45%, K 33%, Na 22%"}, {"frequency_cm-1": 104, "symmetry": "Bu (⊥ b)", "relative_intensity": 0, "raman_active": false, "kinetic_energy": "K 77%, Si 17%"}, {"frequency_cm-1": 107, "symmetry": "Au (∥ b)", "relative_intensity": 0, "raman_active": false, "kinetic_energy": "K 69%, Si 28%"}, {"frequency_cm-1": 108, "symmetry": "Ag", "relative_intensity": null, "raman_active": true, "kinetic_energy": "K 75%, Si 20%"}, {"frequency_cm-1": 109, "symmetry": "Bu (⊥ b)", "relative_intensity": 9, "raman_active": false, "kinetic_energy": "K 64%, Si 32%"}, {"frequency_cm-1": 111, "symmetry": "Au (∥ b)", "relative_intensity": 0, "raman_active": false, "kinetic_energy": "K 65%, Si 23%"}, {"frequency_cm-1": 113, "symmetry": "Ag", "relative_intensity": null, "raman_active": true, "kinetic_energy": "K 53%, Si 37%"}, {"frequency_cm-1": 116, "symmetry": "Bg", "relative_intensity": null, "raman_active": true, "kinetic_energy": "Si 54%, K 29%, Na 16%"}, {"frequency_cm-1": 116, "symmetry": "Ag", "relative_intensity": null, "raman_active": true, "kinetic_energy": "Si 39%, K 35%, Na 26%"}, {"frequency_cm-1": 117, "symmetry": "Bu (⊥ b)", "relative_intensity": 19, "raman_active": false, "kinetic_energy": "K 51%, Si 30%, Na 19%"}, {"frequency_cm-1": 120, "symmetry": "Bg", "relative_intensity": null, "raman_active": true, "kinetic_energy": "Si 55%, K 43%"}, {"frequency_cm-1": 120, "symmetry": "Au (∥ b)", "relative_intensity": 0, "raman_active": false, "kinetic_energy": "Si 66%, K 25%", "motion": "turns Si₄ groups"}, {"frequency_cm-1": 122, "symmetry": "Bg", "relative_intensity": null, "raman_active": true, "kinetic_energy": "K 63%, Si 33%"}, {"frequency_cm-1": 125, "symmetry": "Au (∥ b)", "relative_intensity": 0, "raman_active": false, "kinetic_energy": "Si 64%, K 24%"}, {"frequency_cm-1": 127, "symmetry": "Bu (⊥ b)", "relative_intensity": 28, "raman_active": false, "kinetic_energy": "Si 47%, K 45%"}, {"frequency_cm-1": 128, "symmetry": "Bg", "relative_intensity": null, "raman_active": true, "kinetic_energy": "K 72%, Si 15%"}, {"frequency_cm-1": 130, "symmetry": "Ag", "relative_intensity": null, "raman_active": true, "kinetic_energy": "Si 52%, K 43%"}, {"frequency_cm-1": 133, "symmetry": "Au (∥ b)", "relative_intensity": 22, "raman_active": false, "kinetic_energy": "Si 57%, Na 26%, K 17%"}, {"frequency_cm-1": 133, "symmetry": "Bg", "relative_intensity": null, "raman_active": true, "kinetic_energy": "Si 64%, K 30%"}, {"frequency_cm-1": 137, "symmetry": "Au (∥ b)", "relative_intensity": 0, "raman_active": false, "kinetic_energy": "K 43%, Si 29%, Na 28%"}, {"frequency_cm-1": 137, "symmetry": "Ag", "relative_intensity": null, "raman_active": true, "kinetic_energy": "Si 52%, K 38%"}, {"frequency_cm-1": 137, "symmetry": "Bg", "relative_intensity": null, "raman_active": true, "kinetic_energy": "Si 39%, Na 34%, K 27%"}, {"frequency_cm-1": 137, "symmetry": "Bu (⊥ b)", "relative_intensity": 13, "raman_active": false, "kinetic_energy": "Si 57%, K 34%"}, {"frequency_cm-1": 137, "symmetry": "Ag", "relative_intensity": null, "raman_active": true, "kinetic_energy": "K 76%, Si 20%"}, {"frequency_cm-1": 140, "symmetry": "Bg", "relative_intensity": null, "raman_active": true, "kinetic_energy": "Si 58%, Na 25%, K 17%"}, {"frequency_cm-1": 142, "symmetry": "Ag", "relative_intensity": null, "raman_active": true, "kinetic_energy": "Si 48%, K 37%"}, {"frequency_cm-1": 143, "symmetry": "Au (∥ b)", "relative_intensity": 1, "raman_active": false, "kinetic_energy": "K 53%, Si 37%"}, {"frequency_cm-1": 147, "symmetry": "Bu (⊥ b)", "relative_intensity": 7, "raman_active": false, "kinetic_energy": "K 46%, Na 30%, Si 24%"}, {"frequency_cm-1": 150, "symmetry": "Bu (⊥ b)", "relative_intensity": 3, "raman_active": false, "kinetic_energy": "Si 53%, Na 30%, K 17%"}, {"frequency_cm-1": 154, "symmetry": "Bg", "relative_intensity": null, "raman_active": true, "kinetic_energy": "K 50%, Si 44%"}, {"frequency_cm-1": 157, "symmetry": "Bu (⊥ b)", "relative_intensity": 28, "raman_active": false, "kinetic_energy": "K 56%, Si 38%"}, {"frequency_cm-1": 158, "symmetry": "Ag", "relative_intensity": null, "raman_active": true, "kinetic_energy": "Na 57%, Si 23%, K 20%"}, {"frequency_cm-1": 160, "symmetry": "Au (∥ b)", "relative_intensity": 43, "raman_active": false, "kinetic_energy": "Na 57%, Si 24%, K 18%"}, {"frequency_cm-1": 161, "symmetry": "Au (∥ b)", "relative_intensity": 39, "raman_active": false, "kinetic_energy": "K 51%, Si 34%, Na 15%"}, {"frequency_cm-1": 164, "symmetry": "Bg", "relative_intensity": null, "raman_active": true, "kinetic_energy": "Na 54%, K 24%, Si 22%"}, {"frequency_cm-1": 165, "symmetry": "Bu (⊥ b)", "relative_intensity": 73, "raman_active": false, "kinetic_energy": "Na 46%, Si 30%, K 24%"}, {"frequency_cm-1": 168, "symmetry": "Ag", "relative_intensity": null, "raman_active": true, "kinetic_energy": "Si 38%, Na 32%, K 30%"}, {"frequency_cm-1": 187, "symmetry": "Ag", "relative_intensity": null, "raman_active": true, "kinetic_energy": "Na 67%, Si 30%"}, {"frequency_cm-1": 187, "symmetry": "Bu (⊥ b)", "relative_intensity": 100, "raman_active": false, "kinetic_energy": "Na 67%, Si 28%"}, {"frequency_cm-1": 191, "symmetry": "Au (∥ b)", "relative_intensity": 16, "raman_active": false, "kinetic_energy": "Na 75%, Si 17%"}, {"frequency_cm-1": 193, "symmetry": "Bg", "relative_intensity": null, "raman_active": true, "kinetic_energy": "Na 74%, Si 21%"}, {"frequency_cm-1": 293, "symmetry": "Bg", "relative_intensity": null, "raman_active": true, "kinetic_energy": "Si 98%", "motion": "stretches Si–Si antisymmetrically"}, {"frequency_cm-1": 293, "symmetry": "Au (∥ b)", "relative_intensity": 0, "raman_active": false, "kinetic_energy": "Si 98%", "motion": "stretches Si–Si antisymmetrically"}, {"frequency_cm-1": 297, "symmetry": "Bu (⊥ b)", "relative_intensity": 4, "raman_active": false, "kinetic_energy": "Si 95%", "motion": "stretches Si–Si antisymmetrically"}, {"frequency_cm-1": 297, "symmetry": "Ag", "relative_intensity": null, "raman_active": true, "kinetic_energy": "Si 94%", "motion": "stretches Si–Si antisymmetrically"}, {"frequency_cm-1": 304, "symmetry": "Bu (⊥ b)", "relative_intensity": 0, "raman_active": false, "kinetic_energy": "Si 99%", "motion": "stretches Si–Si antisymmetrically"}, {"frequency_cm-1": 304, "symmetry": "Au (∥ b)", "relative_intensity": 0, "raman_active": false, "kinetic_energy": "Si 98%", "motion": "stretches Si–Si antisymmetrically"}, {"frequency_cm-1": 304, "symmetry": "Bg", "relative_intensity": null, "raman_active": true, "kinetic_energy": "Si 98%", "motion": "stretches Si–Si antisymmetrically"}, {"frequency_cm-1": 305, "symmetry": "Ag", "relative_intensity": null, "raman_active": true, "kinetic_energy": "Si 98%", "motion": "stretches Si–Si antisymmetrically"}, {"frequency_cm-1": 357, "symmetry": "Ag", "relative_intensity": null, "raman_active": true, "kinetic_energy": "Si 100%", "motion": "stretches Si–Si"}, {"frequency_cm-1": 357, "symmetry": "Bu (⊥ b)", "relative_intensity": 12, "raman_active": false, "kinetic_energy": "Si 100%", "motion": "stretches Si–Si"}, {"frequency_cm-1": 358, "symmetry": "Au (∥ b)", "relative_intensity": 0, "raman_active": false, "kinetic_energy": "Si 100%", "motion": "stretches Si–Si"}, {"frequency_cm-1": 358, "symmetry": "Bg", "relative_intensity": null, "raman_active": true, "kinetic_energy": "Si 100%", "motion": "stretches Si–Si"}, {"frequency_cm-1": 374, "symmetry": "Ag", "relative_intensity": null, "raman_active": true, "kinetic_energy": "Si 100%", "motion": "stretches Si–Si"}, {"frequency_cm-1": 375, "symmetry": "Au (∥ b)", "relative_intensity": 9, "raman_active": false, "kinetic_energy": "Si 100%", "motion": "stretches Si–Si"}, {"frequency_cm-1": 376, "symmetry": "Bu (⊥ b)", "relative_intensity": 2, "raman_active": false, "kinetic_energy": "Si 100%", "motion": "stretches Si–Si"}, {"frequency_cm-1": 377, "symmetry": "Bg", "relative_intensity": null, "raman_active": true, "kinetic_energy": "Si 99%", "motion": "stretches Si–Si"}, {"frequency_cm-1": 380, "symmetry": "Au (∥ b)", "relative_intensity": 2, "raman_active": false, "kinetic_energy": "Si 99%", "motion": "stretches Si–Si"}, {"frequency_cm-1": 381, "symmetry": "Bu (⊥ b)", "relative_intensity": 9, "raman_active": false, "kinetic_energy": "Si 99%", "motion": "stretches Si–Si"}, {"frequency_cm-1": 381, "symmetry": "Bg", "relative_intensity": null, "raman_active": true, "kinetic_energy": "Si 99%", "motion": "stretches Si–Si"}, {"frequency_cm-1": 382, "symmetry": "Ag", "relative_intensity": null, "raman_active": true, "kinetic_energy": "Si 99%", "motion": "stretches Si–Si"}, {"frequency_cm-1": 497, "symmetry": "Ag", "relative_intensity": null, "raman_active": true, "kinetic_energy": "Si 100%", "motion": "stretches Si–Si symmetrically"}, {"frequency_cm-1": 497, "symmetry": "Au (∥ b)", "relative_intensity": 0, "raman_active": false, "kinetic_energy": "Si 100%", "motion": "stretches Si–Si symmetrically"}, {"frequency_cm-1": 497, "symmetry": "Bu (⊥ b)", "relative_intensity": 0, "raman_active": false, "kinetic_energy": "Si 100%", "motion": "stretches Si–Si symmetrically"}, {"frequency_cm-1": 497, "symmetry": "Bg", "relative_intensity": null, "raman_active": true, "kinetic_energy": "Si 100%", "motion": "stretches Si–Si symmetrically"}]}, "ground_state": {"method": "r²SCAN", "program": "dft", "energy_above_hull_meV_per_atom": 0, "magnetic_order": "none"}, "notes_on_the_results": {"notes": ["The Born charges, as means over directions and each element's atoms, are 1.11 for K, 1.00 for Na and −1.08 for Si. A line's dipole needn't follow from the mean Born charges, since their principal values run from 0.80 to 1.47 for K, from 0.20 to 1.48 for Na and from −1.77 to −0.61 for Si."]}, "run_times": {"this_property": ["r²SCAN DFPT Γ-point phonons, permittivity and Born charges with their ground state (32 atoms, 20 k-points, further k-points of its own for the field's response): 3.1 min on 16 vCPUs (Intel Xeon)."]}}